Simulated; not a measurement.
{"formula": "FeGe(OH)6", "space_group": "P-1", "property": "the elastic constants, and the bulk, shear and Young's moduli", "method": {"name": "small strains, starting from the crystal as relaxed in RPBE", "program": "our DFT code", "run_in": "RPBE", "as_run": ["Our DFT code strained the relaxed crystal, in RPBE."], "by_quantity": ["elastic constant C₁₁, elastic constant C₁₂, elastic constant C₁₃, elastic constant C₃₃, elastic constant C₄₄, elastic constant C₆₆: RPBE; in the model cell's axes, which needn't be the real crystal's"], "in_general": "The cell is strained slightly along each independent direction, its atoms are relaxed, and the elastic constants are read from the stresses, in the ground state's own method and magnetic order. The moduli are Hill's means for a dense polycrystal at 0 K. They say how a perfect crystal gives at first, and nothing of when it yields or breaks. Our DFT code, VASP or ABINIT gives the forces and stresses, and our own scripts fit the constants to them. Outside our DFT code they also relax the atoms, and they correct VASP's stress for its cutoff.", "caveats": ["The real crystal is in P4₂/n, with its H disordered. This is an ordered model of it."]}, "notes": ["Our DFT code strained the relaxed crystal, in RPBE."], "values": {"bulk_modulus_in_GPa": 57, "shear_modulus_in_GPa": 38, "Young's_modulus_in_GPa": 93}, "structure": {"cell": {"a": 7.675, "b": 7.749, "c": 7.777, "alpha": 90.22, "beta": 90.28, "gamma": 90.24}, "sites": [["Fe", "1a", 0, 0, 0], ["Fe", "1e", 0.5, 0.5, 0], ["Fe", "1f", 0.5, 0, 0.5], ["Fe", "1g", 0, 0.5, 0.5], ["Ge", "1b", 0, 0, 0.5], ["Ge", "1c", 0, 0.5, 0], ["Ge", "1d", 0.5, 0, 0], ["Ge", "1h", 0.5, 0.5, 0.5], ["O", "2i", 0.0558, 0.4301, 0.7677], ["O", "2i", 0.069, 0.0702, 0.7311], ["O", "2i", 0.0791, 0.7345, 0.9431], ["O", "2i", 0.0819, 0.766, 0.5482], ["O", "2i", 0.233, 0.0646, 0.4233], ["O", "2i", 0.2364, 0.4372, 0.0723], ["O", "2i", 0.2642, 0.0772, 0.0593], ["O", "2i", 0.2666, 0.4263, 0.4312], ["O", "2i", 0.4183, 0.5496, 0.7327], ["O", "2i", 0.4218, 0.9468, 0.7652], ["O", "2i", 0.433, 0.7687, 0.0684], ["O", "2i", 0.4403, 0.7341, 0.4341], ["H", "2i", 0.0608, 0.3021, 0.7612], ["H", "2i", 0.0899, 0.7372, 0.8173], ["H", "2i", 0.1925, 0.0358, 0.7398], ["H", "2i", 0.2038, 0.7635, 0.5089], ["H", "2i", 0.237, 0.0569, 0.2965], ["H", "2i", 0.239, 0.4421, 0.1998], ["H", "2i", 0.2616, 0.2053, 0.0556], ["H", "2i", 0.2633, 0.299, 0.4393], ["H", "2i", 0.2967, 0.509, 0.7337], ["H", "2i", 0.3077, 0.76, 0.0386], ["H", "2i", 0.4092, 0.8206, 0.7623], ["H", "2i", 0.439, 0.7363, 0.3074]], "relaxed_in": "RPBE", "starting_structure": "one from the Crystallography Open Database (Ross et al., American Mineralogist, 1988), to which we added H by geometry"}, "notes_on_the_results": {"notes": ["Elastic constants in GPa (atoms relaxed under strains of about 1%, x along a and y in the plane of a and b): C₁₁ = 109, C₁₂ = 26.9, C₁₃ = 31.0, C₂₂ = 127, C₂₃ = 22.9, C₃₃ = 115, C₄₄ = 33.1, C₅₅ = 37.1, C₆₆ = 32.8, C₁₄ = −0.2, C₁₅ = −2.5, C₁₆ = −3.9, C₂₄ = 0.7, C₂₅ = 0.8, C₂₆ = 1.4, C₃₄ = 1.0, C₃₅ = 1.0, C₃₆ = 4.1, C₄₅ = 0.6, C₄₆ = −0.1, C₅₆ = −0.5.", "A polycrystal, by Hill's mean: bulk modulus 57.0 GPa, shear modulus 38.1 GPa, Young's modulus 93.4 GPa, Poisson's ratio 0.23."]}, "run_times": {"this_calculation": ["Our DFT code, RPBE relaxation in a fixed cell for the elastic constants, 13 runs (56 atoms, 6×6×6 k-mesh, spin-polarised): from 16 min (1 step) to 84 min (8 steps) on 16 vCPUs, summing to 11 h."]}}